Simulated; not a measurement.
{"material": "amorphous SiO₂/largely crystalline HfO₂ with an oxide layer of 75% Mo and 25% Te", "family": "dipole layers between amorphous silica and largely crystalline hafnia", "design": {"dopant": "Te", "codopant": "Mo", "share": 75}, "added_cations_1e14_per_cm2": {"Mo": 5.44, "Te": 1.81}, "method": "Learned potentials made this structure. NEP89 quenched the two films, and PET-MAD relaxed them, and then, with every mass set to 25 u, melted the middle of the stack at 5000 K, held it at 3200 K for 4.5 ps, cooled it to 1400 K in 9 ps and then to 100 K, and relaxed it. r²SCAN at 500 eV (PAW, Γ point, dipole correction) then relaxed it for up to 12 steps, towards 0.12 eV/Å. Atoms tagged 0 stayed where the potentials put them, and those tagged 2 moved as one body. The undoped stacks' and crystalline oxides' values were calculated beforehand in the DFT code, with the same PAW files. A threshold shift is the vacuum step of a blank, which is the same stack with a layer of HfO₂, less this stack's.", "check_against_measurements": "This method missed its check: for six elements, differences between mean shifts were 0.32 V off, where 0.25 was allowed and predicting no change gives 0.44. That supports a large change's direction, and not its size. The other quantities are unchecked. No measured shift was compared for Mo. No measured shift was compared for Te.", "limits": "There is no silicon channel, gate metal or fixed charge, and the layer was put at the interface by hand. The potentials have no explicit long-range electrostatics. PET-MAD's energies favour large dipoles more than r²SCAN's do, so it probably exaggerates differences between layers. The slab's free faces can set its gap. The melt's height is fixed by an assumed volume for each oxide, which the added thickness mostly repeats.", "note": "This is one small glass. Its step scatters from glass to glass by 0.6 to 1.2 V, depending on the layer, so only the mean of many is a prediction. A state's shares are as the DFT code divides it among the atoms, and another division would give other shares.", "zero_of_the_shifts": "The blank only adds HfO₂ to HfO₂, which should shift nothing, yet its vacuum step lies 0.26 ± 0.05 V from that of the stack with no layer, for an unknown cause. So the zero of these shifts is unsure by about that much, and those from the blank were mostly more negative than the measured ones.", "threshold_shift_of_all_cells_V": {"mean": -0.479, "standard_error": 0.072, "cells": 123, "mean_from_the_stack_with_no_layer": -0.195}, "r2SCAN": {"vacuum_step_hafnia_less_silica_eV": -0.942, "slab_gap_eV": 2.24, "highest_filled_state_shares": {"Si": 0.0, "O": 0.95, "Hf": 0.05, "Mo": 0.0, "Te": 0.0}, "lowest_empty_state_shares": {"Si": 0.0, "O": 0.38, "Hf": 0.05, "Mo": 0.57, "Te": 0.0}, "threshold_shift_V": -1.141, "largest_force_left_eV_per_angstrom": 0.072, "dopants": {"Mo": {"effective_coordination_number": 4.24, "oxygen_bond_angstrom": 1.807, "share_of_its_oxygens_on_Si": 0.14, "share_of_its_oxygens_on_Hf": 0.66}, "Te": {"effective_coordination_number": 3.17, "oxygen_bond_angstrom": 1.915, "share_of_its_oxygens_on_Si": 0.29, "share_of_its_oxygens_on_Hf": 0.43}}, "Si_O_Si_bridges": 45, "oxygens_on_one_Si": 6, "O_O_bonds": 0}, "structure_from_the_learned_potentials": {"cell_angstrom": [10.5, 10.5, 31.0], "elements": "Si Si Si O O Si O Si O O O O O Si O Si O Si O O O Si O O Si O O O O O Si Si Si O Si Si O Si O O O O Si O Si O O O O O Si Si O O O Si Si O O O Si O O Si O O O O O O O O Hf O O O Hf O O O O O O O O O O O Hf Hf O O O O Hf O Hf Hf Hf Hf Hf O O O O Hf O Hf O Hf Hf O O O O Hf O O Hf O Hf Hf Hf O O Hf Hf O Hf Hf O O O O Hf O O O O O O O O O Mo O O O O O O Mo O O O O Te O Te Mo O O O O O O O O Mo O O O Mo Mo", "tags": "100000100111101010100010000011111100110000011010001111111110111101101000122212212212222111111221112121211212122211211122211221112212212111221221111111111111111111111111111111", "positions_angstrom": [[4.341, 5.815, 12.06], [4.351, 6.326, 9.026], [2.448, 8.462, 8.177], [2.838, 4.144, 6.337], [7.627, 9.33, 5.479], [5.653, 1.527, 7.926], [5.234, 0.67, 9.204], [7.677, 0.293, 6.174], [6.146, 0.677, 6.607], [0.627, 4.469, 12.725], [6.68, 9.993, 11.902], [3.927, 6.261, 10.569], [4.099, 4.67, 16.229], [7.079, 5.138, 6.279], [4.737, 0.933, 12.992], [1.261, 4.443, 6.587], [1.962, 4.181, 10.492], [0.442, 7.311, 6.528], [4.355, 9.447, 11.05], [1.574, 8.473, 6.794], [0.241, 3.421, 5.786], [9.214, 2.897, 6.102], [8.569, 5.274, 12.387], [8.537, 1.519, 5.443], [8.112, 7.9, 6.109], [5.745, 7.101, 8.868], [7.882, 7.853, 7.73], [10.353, 6.924, 7.978], [9.873, 3.848, 10.488], [7.976, 10.435, 14.062], [0.118, 7.574, 9.444], [9.776, 10.268, 10.552], [7.522, 6.399, 11.868], [0.261, 6.198, 10.276], [7.291, 6.694, 8.719], [4.309, 4.074, 7.016], [4.988, 8.99, 13.638], [5.139, 9.958, 12.368], [3.362, 9.729, 8.525], [4.557, 2.524, 7.328], [8.149, 4.062, 5.718], [8.451, 0.153, 7.591], [8.473, 1.536, 8.46], [9.632, 8.806, 9.819], [3.961, 10.452, 9.828], [7.405, 5.312, 7.871], [1.534, 8.335, 9.491], [3.285, 7.091, 8.091], [7.002, 2.208, 8.53], [9.685, 7.836, 5.675], [3.915, 7.938, 14.22], [9.645, 4.091, 12.101], [7.827, 6.595, 10.254], [3.537, 4.439, 12.482], [0.716, 0.432, 10.717], [7.952, 9.429, 12.718], [1.917, 0.873, 11.707], [8.907, 0.962, 9.902], [1.913, 2.325, 12.405], [4.376, 4.826, 8.45], [2.048, 3.883, 12.078], [7.804, 7.797, 12.703], [3.802, 2.29, 15.588], [0.61, 4.666, 9.762], [0.984, 4.418, 8.206], [3.075, 1.048, 10.574], [3.682, 6.86, 13.072], [9.368, 2.627, 7.7], [6.394, 5.824, 17.276], [7.318, 6.586, 5.545], [1.026, 5.926, 5.949], [5.529, 4.662, 6.09], [3.989, 0.993, 20.326], [3.869, 6.407, 23.735], [6.356, 1.161, 25.494], [3.869, 9.906, 23.736], [1.313, 2.919, 21.453], [6.398, 6.407, 23.537], [1.151, 6.403, 23.558], [5.642, 3.545, 19.724], [6.355, 4.658, 25.491], [3.556, 1.153, 25.554], [4.252, 1.179, 18.255], [8.796, 8.155, 25.557], [1.11, 4.654, 25.514], [6.356, 8.163, 25.487], [9.125, 2.9, 23.742], [6.054, 2.804, 17.307], [6.954, 9.574, 21.407], [4.038, 3.11, 17.648], [7.751, 0.988, 21.416], [6.565, 8.961, 17.416], [8.599, 9.55, 19.798], [6.398, 9.914, 23.533], [2.408, 6.404, 25.137], [5.255, 8.403, 21.921], [1.282, 10.044, 21.476], [7.283, 4.033, 18.432], [10.243, 1.152, 24.037], [9.114, 1.128, 19.951], [7.649, 9.905, 25.122], [5.178, 6.14, 20.666], [1.152, 9.905, 23.556], [8.175, 2.992, 19.898], [6.543, 7.947, 19.853], [2.407, 2.902, 25.137], [0.039, 4.606, 21.861], [10.24, 4.652, 24.04], [8.653, 7.402, 17.704], [7.648, 6.405, 25.124], [2.407, 9.904, 25.138], [9.125, 9.903, 23.74], [1.782, 3.331, 17.278], [10.439, 1.206, 21.821], [6.4, 2.903, 23.534], [6.736, 2.91, 21.455], [2.48, 4.65, 21.642], [0.422, 10.321, 19.65], [7.648, 2.901, 25.123], [3.556, 8.154, 25.554], [4.987, 4.656, 24.018], [4.347, 8.068, 20.16], [7.118, 6.402, 21.432], [1.153, 2.898, 23.555], [3.871, 2.905, 23.738], [0.985, 6.35, 21.27], [6.223, 0.469, 17.835], [5.652, 10.247, 19.754], [4.986, 8.158, 24.016], [4.988, 1.156, 24.017], [6.331, 2.865, 14.329], [1.112, 8.156, 25.514], [8.794, 4.651, 25.555], [2.453, 1.23, 21.692], [10.241, 8.154, 24.039], [8.057, 8.052, 21.969], [5.206, 1.357, 21.833], [4.935, 4.118, 21.926], [1.112, 1.156, 25.514], [8.798, 1.151, 25.556], [9.324, 4.005, 17.546], [9.126, 6.404, 23.745], [3.555, 4.656, 25.552], [0.297, 2.478, 19.574], [5.156, 1.673, 14.665], [0.942, 5.078, 19.313], [7.618, 4.605, 21.944], [1.704, 0.184, 16.155], [10.344, 9.02, 14.979], [7.592, 5.769, 19.462], [9.314, 9.902, 12.046], [0.436, 3.786, 18.299], [3.828, 4.969, 18.629], [0.138, 1.096, 14.165], [8.068, 1.03, 18.187], [9.004, 2.692, 12.728], [10.01, 8.801, 18.671], [0.034, 7.325, 19.638], [8.899, 1.634, 14.345], [6.95, 7.321, 18.122], [0.506, 8.208, 21.944], [2.053, 10.311, 12.907], [5.86, 0.478, 15.77], [5.988, 5.86, 12.128], [3.101, 2.93, 19.921], [2.524, 8.53, 14.705], [3.035, 9.62, 20.427], [2.218, 6.568, 16.922], [3.954, 4.768, 20.526], [4.56, 7.484, 18.236], [4.599, 7.262, 15.523], [2.842, 6.742, 20.519], [3.876, 6.291, 16.931], [1.252, 9.929, 14.699]]}, "structure_after_r2SCAN": {"cell_angstrom": [10.5, 10.5, 31.0], "elements": "Si Si Si O O Si O Si O O O O O Si O Si O Si O O O Si O O Si O O O O O Si Si Si O Si Si O Si O O O O Si O Si O O O O O Si Si O O O Si Si O O O Si O O Si O O O O O O O O Hf O O O Hf O O O O O O O O O O O Hf Hf O O O O Hf O Hf Hf Hf Hf Hf O O O O Hf O Hf O Hf Hf O O O O Hf O O Hf O Hf Hf Hf O O Hf Hf O Hf Hf O O O O Hf O O O O O O O O O Mo O O O O O O Mo O O O O Te O Te Mo O O O O O O O O Mo O O O Mo Mo", "tags": "100000100111101010100010000011111100110000011010001111111110111101101000122212212212222111111221112121211212122211211122211221112212212111221221111111111111111111111111111111", "positions_angstrom": [[4.327, 5.826, 12.066], [4.351, 6.326, 9.026], [2.448, 8.462, 8.177], [2.838, 4.144, 6.337], [7.627, 9.33, 5.479], [5.653, 1.527, 7.926], [5.278, 0.631, 9.187], [7.677, 0.293, 6.174], [6.146, 0.677, 6.607], [0.639, 4.407, 12.716], [6.826, 9.91, 11.796], [3.921, 6.274, 10.572], [4.489, 4.374, 16.285], [7.079, 5.138, 6.279], [4.866, 0.68, 13.068], [1.261, 4.443, 6.587], [1.964, 4.137, 10.488], [0.442, 7.311, 6.528], [4.461, 9.359, 11.0], [1.574, 8.473, 6.794], [0.241, 3.421, 5.786], [9.214, 2.897, 6.102], [8.538, 5.16, 12.363], [8.537, 1.519, 5.443], [8.112, 7.9, 6.109], [5.745, 7.101, 8.868], [7.882, 7.853, 7.73], [10.353, 6.924, 7.978], [9.883, 3.804, 10.48], [8.062, 10.333, 14.023], [0.13, 7.558, 9.447], [9.838, 10.272, 10.521], [7.542, 6.341, 11.859], [0.262, 6.175, 10.274], [7.291, 6.694, 8.719], [4.309, 4.074, 7.016], [5.31, 8.707, 13.5], [5.304, 9.788, 12.309], [3.362, 9.729, 8.525], [4.557, 2.524, 7.328], [8.149, 4.062, 5.718], [8.451, 0.153, 7.591], [8.473, 1.536, 8.46], [9.665, 8.822, 9.765], [4.023, 10.4, 9.826], [7.405, 5.312, 7.871], [1.554, 8.304, 9.5], [3.285, 7.091, 8.091], [7.002, 2.208, 8.53], [9.685, 7.836, 5.675], [4.16, 7.845, 14.245], [9.658, 4.014, 12.099], [7.836, 6.564, 10.247], [3.546, 4.434, 12.467], [0.782, 0.437, 10.694], [8.067, 9.347, 12.671], [1.987, 0.83, 11.706], [8.952, 0.969, 9.892], [1.988, 2.279, 12.413], [4.376, 4.826, 8.45], [2.071, 3.842, 12.075], [7.928, 7.718, 12.679], [4.097, 1.988, 15.675], [0.613, 4.642, 9.766], [0.984, 4.418, 8.206], [3.173, 0.995, 10.606], [3.632, 6.842, 13.109], [9.368, 2.627, 7.7], [6.809, 5.492, 17.237], [7.318, 6.586, 5.545], [1.026, 5.926, 5.949], [5.529, 4.662, 6.09], [4.285, 0.656, 20.347], [4.234, 6.087, 23.712], [6.722, 0.841, 25.471], [4.234, 9.587, 23.713], [1.68, 2.613, 21.443], [6.764, 6.088, 23.514], [1.517, 6.083, 23.535], [5.914, 3.298, 19.612], [6.721, 4.339, 25.468], [3.922, 0.834, 25.532], [4.585, 0.888, 18.3], [9.161, 7.835, 25.534], [1.476, 4.334, 25.491], [6.721, 7.844, 25.464], [9.491, 2.58, 23.719], [6.428, 2.443, 17.291], [7.338, 9.248, 21.402], [4.456, 2.844, 17.754], [8.07, 0.691, 21.4], [6.947, 8.609, 17.416], [9.02, 9.244, 19.855], [6.763, 9.594, 23.51], [2.773, 6.085, 25.114], [5.64, 8.075, 21.9], [1.589, 9.708, 21.44], [7.655, 3.733, 18.366], [10.609, 0.832, 24.014], [9.447, 0.844, 19.956], [8.014, 9.586, 25.099], [5.546, 5.857, 20.636], [1.518, 9.586, 23.533], [8.458, 2.665, 19.848], [6.954, 7.625, 19.833], [2.773, 2.583, 25.114], [0.389, 4.306, 21.834], [10.606, 4.332, 24.017], [9.074, 7.066, 17.742], [8.014, 6.085, 25.101], [2.773, 9.585, 25.115], [9.49, 9.583, 23.717], [2.152, 3.068, 17.313], [10.767, 0.882, 21.798], [6.766, 2.584, 23.511], [7.039, 2.616, 21.411], [2.811, 4.37, 21.664], [0.8, 10.096, 19.578], [8.014, 2.582, 25.1], [3.921, 7.835, 25.53], [5.352, 4.337, 23.995], [4.744, 7.787, 20.131], [7.476, 6.074, 21.423], [1.518, 2.579, 23.532], [4.237, 2.586, 23.715], [1.351, 6.043, 21.241], [6.536, 0.102, 17.858], [5.934, 9.852, 19.755], [5.351, 7.838, 23.993], [5.354, 0.837, 23.994], [6.641, 2.456, 14.391], [1.477, 7.836, 25.491], [9.16, 4.332, 25.532], [2.762, 0.885, 21.692], [10.607, 7.835, 24.016], [8.426, 7.721, 21.965], [5.536, 1.052, 21.798], [5.283, 3.823, 21.886], [1.478, 0.836, 25.491], [9.164, 0.831, 25.533], [9.668, 3.669, 17.496], [9.491, 6.084, 23.722], [3.92, 4.336, 25.529], [0.614, 2.226, 19.578], [5.404, 1.315, 14.747], [1.22, 4.828, 19.31], [7.959, 4.27, 21.922], [1.441, 0.025, 16.187], [10.675, 8.646, 14.66], [7.967, 5.428, 19.45], [9.422, 9.851, 12.012], [0.779, 3.509, 18.289], [4.06, 4.718, 18.656], [0.222, 0.858, 14.005], [8.377, 0.632, 18.203], [9.099, 2.599, 12.757], [10.393, 8.6, 18.618], [0.624, 7.207, 19.548], [9.048, 1.501, 14.336], [7.37, 6.978, 18.114], [0.819, 7.877, 21.937], [2.172, 10.213, 12.847], [6.044, 0.062, 15.824], [5.979, 5.884, 12.135], [3.431, 2.634, 19.983], [3.008, 8.755, 14.871], [3.357, 9.266, 20.449], [2.544, 6.281, 16.84], [4.268, 4.531, 20.522], [4.922, 7.153, 18.201], [4.861, 7.003, 15.446], [3.241, 6.416, 20.533], [4.204, 6.02, 16.889], [1.414, 9.797, 14.643]]}, "run_times": ["melt and quench of 2 cells with the learned potential PET-MAD, 64 runs (174 atoms): 2,649 to 7,517 s each on 4 vCPUs (AMD EPYC, Intel Xeon).", "r²SCAN relaxation, 128 runs (174 atoms): 119 to 996 s each on 16 vCPUs (AMD EPYC, Intel Xeon).", "HSE06 single point, 4 runs (174 atoms): 611 to 1,104 s each on 16 vCPUs (AMD EPYC, Intel Xeon)."]}